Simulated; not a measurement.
{"formula": "KCuAsO4", "space_group": "I-4", "property": "relaxed structure and formation energy", "method": {"name": "r²SCAN", "program": "dft", "known_error": "On oxides and halides in our tests, it missed measured formation enthalpies by 0.07 eV per atom and volumes by 1% on average. Its competing phases and elements may have used any of our builds. Put on one zero, their energies agreed within 0.13 meV per atom in nine of ten, but about one magnetic run in fifty ended in another state."}, "notes": ["A learned potential took the relaxation's first steps, and DFT finished it. No distortion of lower symmetry was looked for, except any that an order of spins or orbitals brings, so the crystal may be unstable against one.", "The hull is built from a list of measured and predicted phases of these elements, in the same method. Most of those were relaxed by a learned potential and then loosely by DFT, which in a few left the potential's cell as it was.", "In our tests the cohesive energies of 22 transition metals missed by 0.4 eV per atom on average, and a compound carries its elements' errors in proportion.", "The formation energy is relative to bcc K, fcc Cu, black As (not its usual form) and O₂ molecules.", "r²SCAN can choose the wrong magnetic order, or give one to a crystal that really has none."], "caution": "Some of these results are doubtful; see the notes after them.", "values": {"formation_energy_eV_per_atom": -1.354, "energy_above_hull_meV_per_atom": 74, "cohesive_energy_eV_per_atom": 4.06, "band_gap_eV": 1.28, "gap_is_direct": false, "least_direct_gap_eV": 1.3, "density_g_per_cm3": 3.6, "volume_Å3_per_atom": 15.9, "magnetic_order": "ferromagnetic", "kind_of_order_is_decided_in_this_method": true, "net_moment_μB_per_formula_unit": 1.0, "dimensions_of_bonding": 3, "is_polar": false, "nearest_neighbours_Å": {"As–O": 1.7, "Cu–O": 1.94, "K–O": 2.65}, "neighbours": {"K": "8 O (4 at 2.65 and 4 at 3.13 Å)", "Cu": "4 O at 1.94 Å [CuO₄, with angles of 98 and 136°]", "As": "4 O at 1.70 Å [AsO₄ tetrahedron, angles 107 to 114°]", "O": "1 As at 1.70 Å, 1 Cu at 1.94 Å (As–O–Cu 134°) and 2 K at 2.65 and 3.13 Å"}, "shortest_distances_of_other_pairs_Å": {"K–Cu": 3.28, "K–As": 3.34}, "lowest_mixture_of_other_formulas": [{"formula": "KCu4(AsO4)3", "space_group": "C2/c", "share_of_atoms": 0.476, "formation_energy_eV_per_atom": -1.208, "structure_is_from": "the Materials Project"}, {"formula": "K5As3O10", "space_group": "P2_12_12_1", "share_of_atoms": 0.429, "formation_energy_eV_per_atom": -1.796, "structure_is_from": "the Materials Project"}, {"formula": "CuO", "space_group": "C2/c", "share_of_atoms": 0.095, "formation_energy_eV_per_atom": -0.771, "structure_is_from": "the Materials Project"}], "energy_above_that_mixture_meV_per_atom": 65}, "structure": {"cell": {"a": 5.822, "c": 6.567}, "sites": [["K", "2a", 0, 0, 0], ["Cu", "2b", 0, 0, 0.5], ["As", "2c", 0, 0.5, 0.25], ["O", "8g", 0.1177, 0.2853, 0.3899]], "relaxed_in": "r²SCAN", "before_relaxation": {"source": "a calculated one from the Alexandria database", "space_group": "I-4", "cell": {"a": 5.885, "c": 6.799}, "sites": [["K", "2a", 0, 0, 0], ["Cu", "2b", 0, 0, 0.5], ["As", "2c", 0, 0.5, 0.25], ["O", "8g", 0.12, 0.2826, 0.3867]]}}, "notes_on_the_results": {"notes": ["Through its 4 O, Cu shares corners with 4 As. Through its 4 O, As shares corners with 4 Cu. That count leaves out K.", "The crystal lies 74 meV per atom above another structure of this formula, one from our own calculations in space group P-1. That structure has a formation energy of −1.428 eV per atom and 15.3 Å³ per atom, and is listed with 14 atoms in its primitive cell. On its own mesh of k-points, that structure's gap is 1.8 eV in r²SCAN (a full calculation may find another magnetic order, and a gap that differs by about 1 eV).", "The band gap is indirect, from a point near k = (0.18, 0.63, 0) to the zone-boundary point k = (0, 0, 1). Both edges of the gap belong to the minority spin. The least direct gap within one spin lies at a point near k = (0.18, 0.67, 0). Here k is in the reciprocal axes of the conventional cell.", "Without a U, the gap in r²SCAN of a compound with moments on an open d shell can be several times too narrow."]}, "run_times": {"relaxation_and_ground_state": ["The learned potential PET-MAD, first guess at the structure, which DFT may not use (7 atoms): 10 s on 4 vCPUs (Intel Xeon).", "r²SCAN single point, 11 runs: from 3 s (7 atoms, 96 k-points, light settings) to 15 s (7 atoms, 8×8×8 k-mesh, spin-polarised) on 4 vCPUs (AMD EPYC), summing to 88 s.", "r²SCAN single point, 5 runs (spin-polarised): from 9 s (28 atoms, 24 k-points, light settings) to 95 s (28 atoms, 128 k-points) on 16 vCPUs, summing to 3.3 min.", "r²SCAN relaxation (7 atoms, 96 k-points, spin-polarised, 6 steps): 9 s on 4 vCPUs (AMD EPYC).", "r²SCAN single point with band energies (7 atoms, 8×8×8 k-mesh, bands at 91 k-points, spin-polarised): 16 s on 16 vCPUs (Intel Xeon).", "r²SCAN single point with band energies (7 atoms, 8×8×8 k-mesh, bands at 34 k-points, spin-polarised): 17 s on 4 vCPUs (AMD EPYC).", "Together these used 65 vCPU-minutes."]}}